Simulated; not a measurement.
{"formula": "CaLu2O4", "space_group": "Pnma", "property": "point defect", "of": {"defect": "interstitial Lu"}, "method": {"name": "r²SCAN supercell at one k-point, searched from several starting structures in PBEsol, corrected for its size, and set against HSE06's band edges", "program": "VASP 6.6.1, with our DFT code for the band edges and the permittivity, and pydefect 0.10.1 for the correction", "known_error": "This sort of defect wasn't checked systematically, but donors' levels deeper than 0.1 eV were 0.4 eV from measured ones on average, and anion vacancies' 0.6 eV; formation energies were 0.5 eV off for Schottky and Frenkel pairs, nearly all in halides, and a like calculation of neutral oxygen vacancies was 0.8 eV off."}, "notes": ["Charges from +3 to −1 were calculated, in a supercell of 84 atoms whose images lie 9.7 Å apart. There, at one mean-value k-point, away from Γ, VASP relaxed 15 defect structures with PBEsol, and then, with r²SCAN, the best at each charge that the defect held. A relaxation stops, often at its first step in the second functional, once it is predicted to gain under 4 meV more in the first or 8 meV in the second, and that gain is counted. One that runs out of steps may have up to 50 meV left. The size correction (after Kumagai and Oba) uses a static permittivity of 18 to 48 by axis.", "The remaining notes are on the crystal's structure and ground state.", "The gap in r²SCAN is typically 20 to 30% too narrow, by our tests."], "caution": "Some of these results are doubtful; see the notes after them.", "structure": {"cell": {"a": 9.692, "b": 3.285, "c": 11.549}, "sites": [["Ca", "4c", 0.2454, 0.25, 0.1489], ["Lu", "4c", 0.0769, 0.25, 0.8895], ["Lu", "4c", 0.0786, 0.25, 0.3876], ["O", "4c", 0.0781, 0.25, 0.5801], ["O", "4c", 0.2866, 0.25, 0.8185], ["O", "4c", 0.3685, 0.25, 0.5214], ["O", "4c", 0.491, 0.25, 0.2858]], "relaxed_in": "r²SCAN", "starting_structure": "a measured one from the Crystallography Open Database"}, "values": {"host_band_gap_eV": 5.35, "stable_charges": [3, 2], "further_charges_may_be_stable": true, "transition_levels": [{"charges": "+3/+2", "above_valence_band_eV": null, "below_conduction_band_eV": null}], "formation_energy_with_fermi_level_at_valence_band_top_eV": {"+3": -5.78, "+2": null}, "formation_energy_with_fermi_level_in_mid_gap_eV": 2.24, "growth_for_these_energies": {"favours_the_defect": "most", "chemical_potentials_from_elements_at_0_K_eV": {"Lu": 0.0}, "in_equilibrium_with": ["the phases into which the crystal would decompose, in its place", "elemental Lu"]}, "opposite_growth": {"chemical_potentials_from_elements_at_0_K_eV": {"Lu": -8.0}, "in_equilibrium_with": ["the phases into which the crystal would decompose, in its place", "O₂ gas at 1000 K and 1 bar", "solid Lu₂O₃ from the Materials Project"], "adds_to_formation_energy_eV": 8.0}, "unpaired_electrons": {"+3": 0, "+2": 1}}, "ground_state": {"method": "r²SCAN", "program": "our DFT code", "energy_above_hull_meV_per_atom": 32, "magnetic_order": "none"}, "notes_on_the_results": {"notes": ["Aligned by the mean electrostatic potential, HSE06's valence-band top lies 0.94 eV below r²SCAN's, and its conduction-band bottom 0.35 eV above r²SCAN's, whose gap is 4.05 eV with the supercell's settings. Unless it is said below, a deep level stays put while those edges move, so its depth changes by that edge's shift.", "At a charge of +3, it has 5 O at 2.05 to 2.21 Å and 1 Ca at 2.50 Å, and one Ca atom has moved 0.8 Å away from it. At a charge of 0, with one unpaired electron and 54% of the atoms' spin on two Lu, it has 4 O at 2.02 to 2.12 Å, and 2 Lu atoms have moved 0.9 Å away from it. At a charge of +2 the defect has the localised electron. 47% of its orbital is on one Lu, with 13% on one Ca and 13% on another Lu nearby. The first Lu's 6 bonds to O, of 2.05 to 2.97 Å, change by between −0.04 and +0.20 Å. The Lu moves 0.19 Å relative to those neighbours.", "These energies put the crystal 32 meV per atom above its competing phases of other formulas, so it is taken as level with them, which narrows the chemical potentials' range or fixes them.", "The following capture's numbers are only for information, and aren't settled, since the energy of one of its two charges isn't. At a charge of +2 the defect can capture a hole from the valence-band top, which frees 4.30 eV. The atoms then move, by 5.5 amu^½ Å in mass-weighted distance, and give 0.99 eV to phonons, so the emission peaks at 3.31 eV. Of that relaxation, 0.35 eV is the correction for the cell's size, mostly for the ions' polarisation beyond it. The motion and its forces are only those within the cell. By the forces that set off that motion, the phonons' mean energy is 58 meV, and so the Huang–Rhys factor is 17. That makes the band 0.56 eV wide at half its height in the cold, and 0.63 eV at 300 K. The two states' parabolas cross 2.8 eV up, which is the classical barrier to capture without light. Any error in HSE06's gap passes into these energies.", "At a charge of +2 the electron is loosely trapped. In our tests such ones came out up to 1.1 eV deeper than in HSE06, so that charge's energy and levels aren't settled. Whether a charge more negative than +2 is stable isn't known, since that turns on an energy that this method can't give.", "These numbers aren't settled, and are only for information. With the Fermi level at the valence-band top, the formation energy came out at −1.48 eV at a charge of +2, 2.94 eV at +1 and 7.35 eV at 0. A localised carrier's energy is from an orbital of the distorted cell without it, and moves with its band edge from r²SCAN to HSE06. Counted from the valence-band top, the runs put the level (+3/+2) at 4.30 eV and the level (+2/0) at 4.41 eV.", "O₂ is taken as no richer than at 1000 K and 1 bar, and all else is at 0 K. With the Fermi level less than 1.93 eV above the valence-band top its energy is below zero, so it would form until it had pushed the Fermi level back.", "Each charge's spin was chosen at a k-point that splits degenerate levels, and in PBEsol unless another came close there, so a higher one may be the true one. Only its likeliest places were calculated, so a lower one may have been missed. Only the nearest neighbours are listed, so longer bonds may be left out. HSE06 often makes so wide a gap too narrow, by a few tenths of an eV or, in the widest, by over 2 eV, so levels may lie further from one edge or both than is given, and one just inside the true gap may be missed. The edges' error also passes into the formation energies of charged states, and of those with a shallow or localised carrier."]}, "run_times": {"this_property": ["Our DFT code, r²SCAN single point (28 atoms, 24 k-points): 21 s on 4 vCPUs (Intel Xeon 6975P-C).", "Our DFT code, HSE06 single point (28 atoms, 12 k-points): 70 s on 16 vCPUs (Intel Xeon).", "Our DFT code, r²SCAN single point with band energies (28 atoms, 81 k-points, bands at 4 k-points): 30 s on 4 vCPUs (Intel Xeon 6975P-C).", "Our DFT code, r²SCAN DFPT Γ-point phonons, permittivity and Born charges with their ground state (28 atoms, 24 k-points, further k-points of its own for the field's response): 1.8 min on 16 vCPUs (AMD EPYC).", "pydefect, finite-size charge corrections, 24 runs: 2 to 8 s each on 4 vCPUs, summing to 79 s.", "Its runs, timed or not, include those on the perfect crystal, and any on an element, but not those behind its hull of competing phases."]}}